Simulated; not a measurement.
{"formula": "C10H16CoN2O4S4", "space_group": "P2_1/c", "property": "orbital make-up of the electronic states", "method": {"name": "r²SCAN+rVV10, with Löwdin's projections of the states", "program": "our DFT code", "known_error": "In our tests on 61 crystals, our DFT code and VASP agreed within 0.05 eV on a centre and 1 point on a share nine times in ten, but another choice of orbitals often changes a share by 10 to 60% of itself, and typically moves a centre by 0.1 eV, or by 0.3 for an early metal's d and 0.7 for a metal's p."}, "notes": ["Our DFT code projects the states on free atoms' orbitals, made orthogonal by Löwdin's method, and our own script averages over energy, so counts and shares are approximate.", "A shell's centre is the mean energy of the middle 80% of its filled states, over all its element's atoms, and its marks are the means around their 10% and 90% points. Its count includes its share of the bonds, so a formally empty shell has one too.", "Energies are from the valence-band top, and states are counted down to −12 eV. A shell may have gaps between its marks, so its centre is a mean and needn't be a level. Weight in a distant band can pull a mark far out, and the centre too.", "The shares of the highest filled and the lowest empty state are means over any states that are degenerate with them. Those within 0.3 eV can differ, since a flatter band nearby can outweigh that state.", "The rest of the states lies in shells that aren't named, such as most elements' outer s, or in no orbital, as between the atoms. Most metals' empty p shells aren't projected on, so their neighbours' counts and shares take in part of that weight.", "The remaining notes are on the crystal's structure and ground state.", "Without a U, the gap in r²SCAN+rVV10 of a compound with moments on an open d shell can be several times too narrow.", "r²SCAN+rVV10 can choose the wrong magnetic order, or give one to a crystal that really has none."], "caution": "Some of these results are doubtful; see the notes after them.", "values": {"filled_shells": {"N 2p": {"electrons_per_atom": 2.8, "centre_eV": -7.75, "lower_mark_eV": -11.5, "upper_mark_eV": -2.0}, "H 1s": {"electrons_per_atom": 0.6, "centre_eV": -6.23, "lower_mark_eV": -9.0, "upper_mark_eV": -3.4}, "Co 3d": {"electrons_per_atom": 7.3, "centre_eV": -1.88, "lower_mark_eV": -4.6, "upper_mark_eV": -0.1}, "C 2p": {"electrons_per_atom": 2.7, "centre_eV": -6.03, "lower_mark_eV": -9.3, "upper_mark_eV": -2.4}, "O 2p": {"electrons_per_atom": 4.6, "centre_eV": -4.91, "lower_mark_eV": -9.0, "upper_mark_eV": -1.6}, "S 3p": {"electrons_per_atom": 4.0, "centre_eV": -3.59, "lower_mark_eV": -7.4, "upper_mark_eV": -0.7}}, "shares_within_0.3_eV_of_the_valence_band_top_percent": {"Co 3d": 65, "S 3p": 21, "O 2p": 6, "C 2p": 3, "N 2p": 1, "the rest": 3}, "shares_within_0.3_eV_of_the_conduction_band_bottom_percent": {"Co 3d": 88, "O 2p": 5, "S 3p": 4, "C 2p": 1, "the rest": 1}, "shares_of_the_highest_filled_state_percent": {"Co 3d": 67, "S 3p": 22, "C 2p": 6, "N 2p": 3, "O 2p": 1, "H 1s": 1, "the rest": 1}, "shares_of_the_lowest_empty_state_percent": {"Co 3d": 88, "S 3p": 5, "O 2p": 4, "C 2p": 1, "H 1s": 1, "the rest": 2}, "other_spins_edge_below_the_valence_band_top_eV": 0.16, "other_spins_edge_above_the_conduction_band_bottom_eV": 1.02, "top_and_bottom_have_opposite_spins": false}, "structure": {"cell": {"a": 4.975, "b": 18.703, "c": 8.364, "beta": 98.37}, "sites": [["N", "4e", 0.2636, 0.1097, 0.2057], ["H", "4e", 0.0552, 0.1091, 0.7229], ["H", "4e", 0.1848, 0.0449, 0.597], ["H", "4e", 0.1953, 0.5785, 0.1714], ["H", "4e", 0.1876, 0.644, 0.0173], ["H", "4e", 0.4053, 0.111, 0.6995], ["H", "4e", 0.4406, 0.0008, 0.8382], ["H", "4e", 0.3909, 0.5663, 0.0139], ["H", "4e", 0.5241, 0.242, 0.8816], ["Co", "2a", 0, 0, 0], ["C", "4e", 0.0687, 0.1504, 0.1211], ["C", "4e", 0.2306, 0.0763, 0.7081], ["C", "4e", 0.3169, 0.6063, 0.0921], ["C", "4e", 0.4066, 0.217, 0.3122], ["C", "4e", 0.4568, 0.1458, 0.3125], ["O", "4e", 0.2818, 0.0318, 0.8467], ["O", "4e", 0.2658, 0.0383, 0.1915], ["S", "4e", 0.1202, 0.2382, 0.1788], ["S", "4e", 0.1914, 0.6185, 0.5124]], "relaxed_in": "r²SCAN+rVV10", "starting_structure": "a measured one from the Crystallography Open Database"}, "ground_state": {"method": "r²SCAN+rVV10", "program": "our DFT code", "energy_above_hull_meV_per_atom": 297, "magnetic_order": "ferromagnetic", "kind_of_order_is_decided_in_this_method": false}, "notes_on_the_results": {"notes": ["What a shell has below the lowest energy that is counted, as in the 2s bands of N, O and F, is left out, so its count can be short. That limit may run through a band here, so the marks and centres of N 2p may depend on it.", "The remaining notes are on the crystal's structure and ground state.", "Its volume ends 6% smaller than in the measured structure from which it began. The calculation leaves out thermal and zero-point expansion.", "The magnetic order is undecided, since the lowest states are too close to rank with confidence.", "The gap depends on the order: in r²SCAN+rVV10 and on the same k-points, another state, with opposed spins and no net moment, has a gap that is 0.06 eV wider."]}, "run_times": {"this_property": ["Our DFT code, r²SCAN+rVV10 single point with density of states (74 atoms, 45 k-points, 231-point k-mesh for the density of states, spin-polarised): 9.3 min on 16 vCPUs (Intel Xeon)."]}}